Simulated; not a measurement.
{"molecule": "BBr3(NHMe2)", "what": "The cross section and rate for the ionisation of tribromo(dimethylamine)boron by electrons, with its polarisability, in the gas", "formula": "C2H7BBr3N", "ligands": {"NHMe2": "dimethylamine"}, "about": "Each species is calculated as one molecule in vacuum, in its lowest form found. Molecules are chosen to fill series, and some have never been made.", "series": ["The ions of MBr3(NHMe2), in the gas", "The ions of B(NHMe2)X3, in the gas", "The ions of BBr3L (L neutral), in the gas"], "method": {"structure": "The lowest form found of the neutral, a singlet, from starts that the learned potential OrbMol-v2 proposed. It was relaxed in ωB97X-D3(BJ), in PySCF.", "cross_section": "The binary-encounter-Bethe (BEB) model of Kim and Rudd (Phys. Rev. A 50, 3954), a formula with no fitted constant, on the binding and kinetic energies of Hartree–Fock orbitals from PySCF 2.15.1. Those are in def2-TZVP. The level with the largest share (93%) of the orbital that ωB97X-D3(BJ)'s ion lacks is moved to ωB97M-V's vertical ionisation energy, as is any that lies above that, and the others keep Hartree–Fock's energies, which are often too deep. The rates depend strongly on those levels, so they're rougher than the peak. It's the total over all the ions that a collision gives, but leaves out excitation followed by autoionisation. Orbitals of like energies are listed together. Atoms beyond Ne have that basis uncontracted, and SBKJC core potentials, after Huo and Kim (Chem. Phys. Lett. 319, 576). Ionisation from those cores is left out.", "on_G₀W₀'s_levels": "The same sum, on ωB97X-D3(BJ)'s orbitals in that basis, with their binding energies from PySCF's G₀W₀ (density-fitted, by analytic continuation), and with no level moved. Each estimates a band of the photoelectron spectrum, without spin–orbit coupling, though beyond about 20 eV a real band often breaks up into satellites. Levels that DFT puts deeper than 40 eV only keep DFT's energies, and are marked so. A level's make-up is Löwdin's, in the free atoms' orbitals.", "dipole_and_polarisability": "ωB97M-V without its VV10 term, in PySCF, with all electrons in x2c-TZVPPall and diffuse functions. The polarisability is the electronic part alone, from the dipole in small static fields."}, "checks_against_measurements": ["On 13 measured peak cross sections of main-group molecules (etchants, CO2 and halides of Si, Ga, Ge and Sn), BEB on Hartree–Fock's levels is off by a mean of 1.54 Å² (20.6%), and it misses the limits that were set beforehand (20% in values, 50% in their differences, and 85% of those with the right sign). Its mean signed error is -9.8%, and its largest is 3.71 Å². Its differences between related molecules are 38% off, and 10 of the 11 that are clearly not zero have the right sign. On those 13, BEB on G₀W₀'s levels is off by 22.7%, and misses the limits too. On 7 more (alcohols, oxides of nitrogen and C2H2), which are too few to judge, the two are off by 12.5% and 20.6%, or 16.1% and 19.5% with a rough value for SiMe4.", "The rates, and the cross sections away from the peak, aren't checked.", "On 240 measured photoelectron bands up to 20 eV, of 50 small closed-shell molecules with no metal (matched in order), G₀W₀ is off by a mean of 0.24 eV (1.6%) and at most 1.0 eV, which passes the limit of 3% that was set beforehand. On 58 measured first bands of closed shells, many with heavy atoms, G₀W₀ is off by a mean of 0.15 eV (1.3%) and at most 0.5 eV, which passes the limit of 3% that was set beforehand. Radicals' aren't checked.", "On 16 measured polarisabilities (of hydrides, halides, three metallocenes and OsO4), ωB97M-V is off by a mean of 0.31 Å³ (3.6%), which passes the limit of 6% that was set beforehand, as do its trends. It had no case like this one, so this counts as unchecked."], "vertical_ionisation_energy_eV": {"ωB97M-V": 9.42, "PBE0-D3(BJ)": 9.04, "r²SCAN-D4": 8.86, "B2GP-PLYP-D3(BJ)": 9.33, "CCSD(T)": 9.48}, "Hartree–Fock_orbitals_[binding_eV,kinetic_eV,electrons]": [[10.0, 20.0, 2, "moved to the ionisation energy"], [10.4, 19.6, 4], [11.2, 18.6, 4], [11.3, 20.9, 2], [13.3, 20.1, 4], [14.6, 30.3, 2], [15.6, 32.8, 2], [16.1, 30.3, 2], [16.5, 27.7, 2], [16.9, 25.7, 2], [18.2, 35.2, 2], [19.8, 33.0, 2], [21.0, 31.8, 2], [25.7, 37.0, 2], [27.0, 22.9, 2], [27.4, 14.0, 2], [27.8, 28.3, 2], [28.7, 14.6, 2], [35.9, 47.2, 2], [210.2, 297.0, 2], [307.5, 435.9, 4], [426.8, 601.9, 2]], "BEB_cross_section_Å²": {"10 eV": 0.114, "12 eV": 1.32, "15 eV": 4.2, "20 eV": 9.07, "30 eV": 15.6, "50 eV": 20.6, "70 eV": 21.3, "100 eV": 20.2, "200 eV": 15.5, "500 eV": 8.85, "1000 eV": 5.3}, "its_peak": {"eV": 67, "Å²": 21.3}, "BEB_rate_coefficient_for_Maxwellian_electrons_m³_per_s": {"kT = 2 eV": {"value": 6.9e-16, "with_the_methods'_highest_and_lowest_ionisation_energies": [6.8e-16, 7.9e-16]}, "kT = 3 eV": {"value": 5.4e-15, "with_the_methods'_highest_and_lowest_ionisation_energies": [5.3e-15, 5.9e-15]}, "kT = 5 eV": {"value": 3.3e-14, "with_the_methods'_highest_and_lowest_ionisation_energies": [3.3e-14, 3.5e-14]}, "kT = 10 eV": {"value": 1.6e-13, "with_the_methods'_highest_and_lowest_ionisation_energies": [1.6e-13, 1.7e-13]}}, "on_G₀W₀'s_levels": {"G₀W₀_levels_[binding_eV,kinetic_eV,electrons,make-up]": [[9.5, 20.3, 2, "99% Br 4p"], [9.9, 19.8, 4, "98% Br 4p"], [10.6, 18.7, 4, "98% Br 4p"], [10.7, 21.8, 2, "88% Br 4p"], [12.6, 20.8, 4, "70% Br 4p"], [13.6, 31.6, 2, "23% Br 4p, 22% N 2p"], [14.7, 32.9, 2, "54% C 2p, 34% H 1s"], [15.1, 30.3, 2, "42% C 2p, 33% H 1s"], [15.5, 28.1, 2, "59% C 2p, 35% H 1s"], [15.7, 25.6, 2, "31% Br 4p, 27% C 2p"], [17.0, 36.1, 2, "41% C 2p, 32% N 2p"], [18.2, 33.6, 2, "32% C 2p, 30% N 2p"], [19.2, 32.1, 2, "46% N 2p, 20% C 2p"], [23.0, 37.9, 2, "32% H 1s, 29% C 2s"], [23.3, 14.2, 2, "80% Br 4s"], [23.6, 30.1, 2, "35% Br 4s, 30% C 2s"], [23.9, 22.5, 2, "48% Br 4s"], [24.3, 14.9, 2, "73% Br 4s"], [30.9, 47.8, 2, "49% N 2s"], [189.4, 296.7, 2, "100% B 1s", "DFT's"], [281.4, 435.5, 4, "99% C 1s", "DFT's"], [395.5, 601.4, 2, "100% N 1s", "DFT's"]], "BEB_cross_section_Å²": {"10 eV": 0.138, "12 eV": 1.88, "15 eV": 5.23, "20 eV": 10.8, "30 eV": 18.0, "50 eV": 23.2, "70 eV": 23.7, "100 eV": 22.4, "200 eV": 17.0, "500 eV": 9.63, "1000 eV": 5.76}, "its_peak": {"eV": 64, "Å²": 23.8}, "BEB_rate_coefficient_for_Maxwellian_electrons_m³_per_s": {"kT = 2 eV": 9e-16, "kT = 3 eV": 6.8e-15, "kT = 5 eV": 4e-14, "kT = 10 eV": 1.9e-13}, "agreement": "Its first level, at 9.49 eV, is within 1% of ωB97M-V's vertical ionisation energy without its spin–orbit shift. Its peak is 12% above that on Hartree–Fock's levels, and its rate at kT = 3 eV is 25% above theirs."}, "in_ωB97M-V": {"dipole_moment_D": 6.48, "mean_polarisability_Å³": 16.7}, "atoms_in_ωB97X-D3(BJ)_Å": "B 0.000 0.000 0.000; Br 0.091 -1.858 -0.696; Br -1.738 0.888 -0.423; Br 1.505 1.134 -0.660; C -1.000 -0.764 2.286; N 0.124 -0.053 1.615; C 1.424 -0.591 2.104; H -1.949 -0.321 1.968; H -0.967 -1.816 1.980; H -0.880 -0.680 3.375; H 0.074 0.932 1.878; H 1.456 -0.514 3.200; H 2.244 -0.023 1.654; H 1.495 -1.641 1.796", "run_times": ["ωB97X-D3(BJ) relaxations of a neutral species, with its vibrations, and its single points in four functionals and with spin–orbit coupling, and its ions at that structure, its Hartree–Fock orbitals and its dipole in small fields, in PySCF (14 atoms): 1,284 s on 8 vCPUs (Intel Xeon).", "ωB97X-D3(BJ) single points of a neutral and its cation, with the neutral's Hartree–Fock orbitals and G0W0 levels, in PySCF (14 atoms): 260 s on 8 vCPUs (AMD EPYC)."]}